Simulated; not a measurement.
{"formula": "TaNbRu2Sb2", "space_group": "Pm", "property": "Bader charges", "method": {"name": "r²SCAN, with Bader's analysis of the density", "program": "our DFT code", "known_error": "In our tests on over 100 crystals, our DFT code's and VASP's mean charges of an element differed by 0.01 e in the median, and by about 0.3 e at most, in perchlorates, where our DFT code's match a calculation with all the electrons."}, "notes": ["Sites are numbered by element in the order of the structure's list, and are given only where an element's atoms differ by 0.05 e or more.", "A Bader charge is not an oxidation state: in a salt it's usually smaller, and in an alloy it also counts how the atoms share the space.", "Our own script averages the atoms' charges, and gives any maximum of the density on a bond between two like atoms of a non-metal or metalloid to those atoms.", "The values leave out spin–orbit coupling."], "caution": "The crystal's structure or ground state is in some doubt; see the notes after the results.", "structure": {"cell": {"a": 8.709, "b": 4.354, "c": 13.063, "beta": 109.47}, "sites": [["Ta", "1a", 0, 0, 0], ["Ta", "1a", 0.2499, 0, 0.5], ["Ta", "1a", 0.5, 0, 0.0001], ["Ta", "1b", 0.125, 0.5, 0.75], ["Nb", "1a", 0.7503, 0, 0.5003], ["Nb", "1b", 0.3749, 0.5, 0.2501], ["Nb", "1b", 0.6252, 0.5, 0.7503], ["Nb", "1b", 0.8751, 0.5, 0.25], ["Ru", "1a", 0.1876, 0, 0.8751], ["Ru", "1a", 0.437, 0, 0.3753], ["Ru", "1a", 0.6877, 0, 0.8756], ["Ru", "1a", 0.9383, 0, 0.3753], ["Ru", "1b", 0.0623, 0.5, 0.1245], ["Ru", "1b", 0.3118, 0.5, 0.625], ["Ru", "1b", 0.5622, 0.5, 0.1245], ["Ru", "1b", 0.8134, 0.5, 0.6255], ["Sb", "1a", 0.125, 0, 0.25], ["Sb", "1a", 0.3748, 0, 0.7501], ["Sb", "1a", 0.6249, 0, 0.25], ["Sb", "1a", 0.8754, 0, 0.7503], ["Sb", "1b", 0.0004, 0.5, 0.5002], ["Sb", "1b", 0.25, 0.5, -0.0001], ["Sb", "1b", 0.4998, 0.5, 0.5002], ["Sb", "1b", 0.75, 0.5, 0.0001]], "relaxed_in": "r²SCAN", "starting_structure": "a calculated one from the Open Quantum Materials Database"}, "values": {"mean_charges_e": {"Ta": 1.34, "Nb": 1.25, "Ru": -1.16, "Sb": -0.13}, "charges_of_unlike_sites_e": {"Ru1": -1.21, "Ru2": -1.13, "Ru3": -1.16, "Ru4": -1.13, "Ru5": -1.16, "Ru6": -1.18, "Ru7": -1.16, "Ru8": -1.13}, "mean_basin_volumes_Å3": {"Ta": 15.8, "Nb": 15.4, "Ru": 20.1, "Sb": 22.7}}, "ground_state": {"method": "r²SCAN", "program": "our DFT code", "energy_above_hull_meV_per_atom": 0, "magnetic_order": "none"}, "notes_on_the_results": {"notes": ["The remaining notes are on the crystal's structure and ground state.", "Without spin–orbit coupling, a narrow gap in r²SCAN of a compound of Sb, Te, Hg or Tl can be too wide as well as too narrow."]}, "run_times": {"this_property": ["Our DFT code, r²SCAN single point with Bader charges (24 atoms, 100 k-points): 81 s on 16 vCPUs (AMD EPYC)."]}}